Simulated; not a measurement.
{"material": "amorphous Si₈₂H₁₈ at 2.229 g/cm³", "nominal_atomic_percent": {"H": 18.0, "Si": 82.0}, "how_its_cells_were_made": "Learned potentials (NEPs) cooled 6 melts of about 111 atoms (starting temperature 1900 to 2100 K) at 4.7 to 290 K/ps, at the stated density. Of several coolings of each, the amorphous one of lowest energy was annealed by the learned potential PET-MAD. The amorphous ones were 4 from NEP89 and 2 from the NEP fitted to PBEsol. VASP, in r²SCAN+rVV10 without spin, then relaxed each glass's atoms at 0 K. Springs hindered gas molecules from forming while it was hot. The density is an input. So fast a quench leaves far more dangling bonds than a real film has, and the composition may really crystallise or unmix.", "cell": "Number 3 of 6. One cell's values scatter about the glass's.", "atoms_in_the_cell": {"H": 20, "Si": 91}, "structure": {"method": "A learned potential's quench, last relaxed in r²SCAN+rVV10 by our DFT code.", "cubic_cell_side_angstrom": 12.427, "positions_angstrom": {"H": [[2.02, 5.86, 9.67], [3.5, 12.27, 3.86], [1.53, 7.04, 1.96], [6.79, 12.33, 1.11], [11.96, 5.68, 11.75], [9.87, 7.79, 5.82], [6.03, 3.52, 10.33], [0.68, 4.7, 0.77], [5.39, 3.21, 5.84], [2.97, 7.6, 10.62], [3.35, 3.91, 5.1], [9.76, 2.6, 6.14], [0.87, 8.1, 11.92], [11.04, 0.7, 5.73], [1.37, 4.66, 11.18], [3.15, 5.72, 0.36], [3.14, 1.24, 10.23], [3.24, 3.94, 2.72], [7.43, 3.99, 9.08], [4.72, 5.0, 6.59]], "Si": [[6.99, 7.94, 6.32], [1.53, 12.19, 6.07], [9.3, 5.15, 7.35], [11.51, 2.32, 11.91], [10.58, 8.79, 1.06], [6.44, 3.35, 3.01], [2.27, 1.95, 5.66], [3.65, 11.31, 6.72], [10.98, 7.91, 9.87], [10.13, 4.81, 4.13], [8.99, 3.36, 8.82], [11.17, 0.95, 8.54], [6.72, 2.87, 5.26], [5.81, 6.17, 11.25], [5.45, 11.07, 11.26], [7.74, 6.68, 8.12], [7.28, 0.84, 6.28], [0.74, 11.41, 3.97], [7.13, 9.82, 0.1], [0.38, 3.27, 5.42], [2.92, 4.75, 3.94], [5.91, 10.71, 3.58], [11.25, 8.43, 3.29], [0.54, 4.51, 7.4], [4.06, 8.81, 0.91], [9.36, 11.67, 3.22], [4.5, 5.07, 0.4], [4.18, 6.64, 3.8], [11.79, 8.27, 7.65], [11.37, 6.12, 6.89], [6.23, 5.21, 9.17], [3.25, 9.8, 8.42], [1.19, 8.4, 6.03], [8.19, 9.94, 6.6], [11.24, 0.33, 10.8], [8.03, 12.13, 9.74], [8.86, 1.14, 8.08], [8.64, 8.21, 9.62], [4.35, 2.77, 0.17], [5.52, 12.23, 1.9], [0.43, 11.13, 11.26], [5.86, 0.43, 9.88], [4.19, 10.0, 4.9], [3.79, 2.2, 7.47], [2.42, 5.67, 8.25], [2.64, 7.88, 2.51], [12.16, 4.31, 1.85], [9.79, 3.66, 10.98], [11.82, 2.01, 1.78], [11.07, 10.48, 4.33], [8.27, 2.24, 12.16], [9.16, 0.03, 11.76], [4.37, 4.46, 7.93], [9.27, 6.87, 0.64], [6.12, 2.3, 11.21], [4.35, 7.94, 11.09], [9.94, 1.54, 3.06], [5.67, 5.5, 2.39], [7.38, 7.05, 2.28], [8.5, 3.0, 1.93], [12.24, 11.58, 7.55], [12.35, 6.87, 4.83], [9.75, 7.13, 4.46], [5.28, 0.43, 7.55], [10.79, 2.09, 5.18], [3.03, 1.24, 3.57], [7.62, 7.68, 11.64], [0.33, 2.66, 8.81], [0.92, 3.26, 10.97], [10.62, 10.02, 6.64], [7.47, 10.06, 8.83], [5.22, 9.52, 9.6], [3.94, 11.11, 0.56], [6.13, 8.99, 2.02], [2.53, 1.74, 11.61], [4.8, 1.93, 2.27], [7.5, 6.61, 4.54], [4.72, 7.89, 5.75], [1.49, 11.19, 9.18], [9.89, 4.9, 1.83], [7.69, 11.44, 4.87], [8.2, 4.59, 5.39], [1.15, 0.58, 2.32], [2.14, 1.11, 8.78], [1.93, 12.18, 0.28], [10.6, 5.94, 11.21], [9.11, 10.72, 0.99], [2.07, 9.53, 4.09], [0.62, 4.92, 3.86], [12.08, 8.95, 11.7], [2.97, 7.74, 7.3]]}}, "density": {"method": "It's an input.", "g_per_cm3": 2.23}, "pressure": {"method": "The static pressure at that density, in r²SCAN+rVV10 by our DFT code.", "known_error": "It was within 1.5 GPa of VASP's in 19 films. It depends on the quench, and isn't a prediction of a deposited film's stress.", "gpa": 2.8}, "thermal_conductivity": {"method": "Calculated by the harmonic theory of Allen and Feldman, in r²SCAN+rVV10 without spin, by our plane-wave PAW DFT code. That relaxed the cell's atoms again at its volume, to 0.003 eV/Å, and found its force constants by perturbation theory, at 500 eV and the k-point (¼, ¼, ¼). They were interpolated to 4×4×4 wavevectors. The long-ranged forces of the Born charges are left out in this cell, where the filled and empty levels at that k-point, which may be a defect's, lie within 0.5 eV, and the levels there are smeared by 0.05 eV. A mode's diffusivity sums its couplings to the others by the heat flux, and we gave that sum's delta function a Gaussian's standard deviation of 1.2 meV, which is four spacings of the lower half of the modes. The modes have Bose–Einstein statistics, and the structure is frozen at every temperature. Anharmonicity, the long free paths of sound waves, any electrons' heat and a film's interfaces are left out.", "known_error": "It failed its check, and can read far too low. For 17 films of silicon nitride, silicon and carbon at room temperature, it gave a median 0.7 of the measured value, and 0.4 to 1.0 for eight in ten. It told them apart no better than one constant does. Hydrogenated silicon came out at a third of the measured value, and a bulk diamond-like carbon at under a tenth. Three carbon films read 0.8 to 1.5 at room temperature, and 0.4 to 0.9 at 100 K.", "cautions": ["Some of these results are doubtful; see the notes after them."], "at_300_k_w_per_m_k": 0.678, "along_x_y_and_z_at_300_k_w_per_m_k": [0.647, 0.713, 0.675], "by_temperature_w_per_m_k": {"100 K": 0.403, "150 K": 0.529, "200 K": 0.604, "250 K": 0.649, "300 K": 0.678, "400 K": 0.711, "500 K": 0.728, "600 K": 0.737}, "notes_on_the_results": {"cautions": ["In this cell, halving or doubling the Gaussian changes the value at 100 K by 14%."]}}, "run_times": ["r²SCAN+rVV10 relaxation, perturbation theory and Allen–Feldman sums in our DFT code (111 atoms): 1,256 s on 16 vCPUs (AMD EPYC)."]}